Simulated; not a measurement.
{"formula": "MgRuSn", "space_group": "I4mm", "property": "Mössbauer parameters", "of": {"nucleus": "119Sn"}, "method": {"name": "r²SCAN", "program": "dft", "known_error": "In our tests its isomer shifts missed 27 measured ones by 0.12 mm/s on average, and its splittings were typically a quarter off, and too large for tin(II)."}, "notes": ["The parameters are for atoms at rest. Velocities are for the γ ray of 23.87 keV. The splitting has the sign of eQVzz, for the excited level's tabulated quadrupole moment Q of −132 mb (Stone, IAEA, INDC(NDS)-0833, 2021).", "The isomer shift is against CaSnO₃ or SnO₂, from the density at the nucleus by a straight line that is fitted to the measured shifts of 27 sites. How well it ranks similar crystals hasn't been tested.", "Spin–orbit coupling is left out, which can move the gradients at and beside Sn. In our tests it moved some heavy elements' by next to nothing, and Bi's in Bi₂Se₃ by over half."], "values": {"sites": {"Sn": {"isomer_shift_mm_per_s": 1.72, "quadrupole_splitting_mm_per_s": 0.74, "Vzz_1e21_V_per_m2": -8.91, "asymmetry": 0, "Vzz_axis": "along c (towards a neighbouring Mg)"}}}, "structure": {"cell": {"a": 3.346, "c": 9.168}, "sites": [["Mg", "2a", 0, 0, 0], ["Ru", "2a", 0, 0, 0.3424], ["Sn", "2a", 0, 0, 0.6883]], "relaxed_in": "r²SCAN", "starting_structure": "a calculated one from the Open Quantum Materials Database"}, "ground_state": {"method": "r²SCAN", "program": "dft", "energy_above_hull_meV_per_atom": 18, "magnetic_order": "none"}, "notes_on_the_results": {"notes": ["By Löwdin's projections, Sn's valence shell holds 1.46 s and 3.11 p electrons, of which the p orbital along the axis of Vzz holds 1.20 electrons, and the two across it 0.95 each on average. These counts move charge from anions to cations, so they compare only between sites with like neighbours, and to about 0.03 electron. In our tests such counts followed large changes of a gradient, but not always those of about 10%. In a few test crystals an s electron was worth about +3.6 mm/s of shift, and a p electron −0.4.", "The remaining notes are on the crystal's structure and ground state.", "The crystal lies 18 meV per atom above another structure of this formula, one from OQMD in space group P4/nmm.", "Spin–orbit coupling takes the ground state's density of states at the Fermi level from 0.09 to 0.07 per eV per atom."]}, "run_times": {"this_property": ["r²SCAN single point with electric field gradients (3 atoms, 21,600 k-points): 33 s on 16 vCPUs (Intel Xeon).", "r²SCAN single point with electric field gradients (3 atoms, 7,776 k-points): 35 s on 4 vCPUs (Intel Xeon).", "r²SCAN single point (3 atoms, 4,000 k-points): 29 s on 4 vCPUs (Intel Xeon).", "Together these used 13 vCPU-minutes."]}}